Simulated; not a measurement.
{"series": "The resistivity of Al in place of an atom in conductors for wiring (those whose own defects typically add over 60 µΩ·cm per at.%)", "what_changes": "the conductor, and the site in a compound", "about": "These values are gathered from the members' own records, and the series may have further members that aren't given here. A pair of members is compared in the methods that have both. The methods disagree on it if two put it in opposite orders, each by more than any stated margin, and it's otherwise too close to tell if one is within that margin. Signs are counted likewise. A percentage is null where the mean size is within the margin. Agreement between methods doesn't show that they're right.", "quantities": [{"quantity": "the added resistivity in the dilute limit, in µΩ·cm per at.%, as a mean over directions", "methods_and_checks": ["The cold residual resistivity of a lone relaxed defect, by plane-wave PAW DFT, with no spin–orbit coupling. This method passed its lab check on elemental metals. The main method differed from the measured residual resistivities of 67 solutes and vacancies, in 12 elemental metals, by 30% on average, where our limit for passing is 35%. The 6 vacancies were off by a factor of 1.6 on average (5 too high), and the 12 solutes in cobalt by a factor of 1.6 on average (11 too low). The worst was a magnetic solute, too low by a factor of 4.9 in r²SCAN, but within a quarter in three other functionals. The main method differed from 6 less certain values, among them Ru's only two, by a factor of 2.3 on average. We found no measurement for Rh, Ir or a compound."], "members": [{"member": "CoSi: Al on the Co site", "note": "Its final runs have a smearing of 0.03 eV, in place of our usual 0.1, unless this note says otherwise. Defects add very much in this crystal, as they do in semimetals. The value is only the slope at vanishing concentration, with the pure, cold crystal's Fermi level. A whole at.% would shift and blur the bands, and may add far less, as it may at room temperature. The small cell's value is 79% higher, so the large one's may not have converged. Its r²SCAN energy of formation is about 0.4 eV lower than in the small cell, and so may not have converged. In r²SCAN, PBEsol, RPBE and LAK the program warns that the defect's disturbance fills the supercell.", "r²SCAN": 1690.0, "PBEsol": 1370.0, "RPBE": 1320.0, "LAK": 2140.0}, {"member": "CoSi: Al on the Si site", "note": "Its final runs have a smearing of 0.03 eV, in place of our usual 0.1, unless this note says otherwise. Defects add very much in this crystal, as they do in semimetals. The value is only the slope at vanishing concentration, with the pure, cold crystal's Fermi level. A whole at.% would shift and blur the bands, and may add far less, as it may at room temperature. The small cell's value is 17% higher, so the large one's may not have converged. In r²SCAN and PBEsol the program warns that the defect's disturbance fills the supercell.", "r²SCAN": 62.0, "PBEsol": 49.6, "RPBE": 50.6, "LAK": 84.2}, {"member": "MoSi2: Al on the Mo site", "note": "Defects add very much in this crystal, as they do in semimetals. The value is only the slope at vanishing concentration, with the pure, cold crystal's Fermi level. A whole at.% would shift and blur the bands, and may add far less, as it may at room temperature. The small cell's value is 59% higher, so the large one's may not have converged. Its r²SCAN energy of formation is about 0.3 eV lower than in the small cell, and so may not have converged. In r²SCAN, PBEsol, RPBE and LAK the program warns that the defect's disturbance fills the supercell.", "r²SCAN": 201.0, "PBEsol": 176.0, "RPBE": 184.0, "LAK": 234.0}, {"member": "MoSi2: Al on the Si site", "note": "Defects add very much in this crystal, as they do in semimetals. The value is only the slope at vanishing concentration, with the pure, cold crystal's Fermi level. A whole at.% would shift and blur the bands, and may add far less, as it may at room temperature. The small cell's value is 76% higher, so the large one's may not have converged. In r²SCAN, PBEsol, RPBE and LAK the program warns that the defect's disturbance fills the supercell.", "r²SCAN": 13.9, "PBEsol": 10.2, "RPBE": 11.4, "LAK": 19.8}, {"member": "RhSi: Al on the Rh site", "note": "Defects add very much in this crystal, as they do in semimetals. The value is only the slope at vanishing concentration, with the pure, cold crystal's Fermi level. A whole at.% would shift and blur the bands, and may add far less, as it may at room temperature. The small cell's value is 18% lower, so the large one's may not have converged.", "r²SCAN": 168.0, "PBEsol": 168.0, "RPBE": 179.0, "LAK": 175.0}, {"member": "RhSi: Al on the Si site", "note": "Defects add very much in this crystal, as they do in semimetals. The value is only the slope at vanishing concentration, with the pure, cold crystal's Fermi level. A whole at.% would shift and blur the bands, and may add far less, as it may at room temperature.", "r²SCAN": 23.7, "PBEsol": 24.1, "RPBE": 25.7, "LAK": 24.9}, {"member": "TiSi: Al on the Si site", "note": "Defects add very much in this crystal, as they do in semimetals. The value is only the slope at vanishing concentration, with the pure, cold crystal's Fermi level. A whole at.% would shift and blur the bands, and may add far less, as it may at room temperature.", "r²SCAN": 5.38, "PBEsol": 5.22, "RPBE": 5.34, "LAK": 5.54}, {"member": "TiSi: Al on the Ti site", "note": "Defects add very much in this crystal, as they do in semimetals. The value is only the slope at vanishing concentration, with the pure, cold crystal's Fermi level. A whole at.% would shift and blur the bands, and may add far less, as it may at room temperature.", "r²SCAN": 49.3, "PBEsol": 47.6, "RPBE": 48.9, "LAK": 49.0}, {"member": "VSi2: Al on the Si site", "note": "Defects add very much in this crystal, as they do in semimetals. The value is only the slope at vanishing concentration, with the pure, cold crystal's Fermi level. A whole at.% would shift and blur the bands, and may add far less, as it may at room temperature.", "r²SCAN": 9.32, "PBEsol": 8.01, "RPBE": 8.17, "LAK": 9.72}, {"member": "VSi2: Al on the V site", "note": "Defects add very much in this crystal, as they do in semimetals. The value is only the slope at vanishing concentration, with the pure, cold crystal's Fermi level. A whole at.% would shift and blur the bands, and may add far less, as it may at room temperature.", "r²SCAN": 62.9, "PBEsol": 56.8, "RPBE": 59.3, "LAK": 67.8}, {"member": "WSi2: Al on the Si site", "note": "Defects add very much in this crystal, as they do in semimetals. The value is only the slope at vanishing concentration, with the pure, cold crystal's Fermi level. A whole at.% would shift and blur the bands, and may add far less, as it may at room temperature. The small cell's value is 70% higher, so the large one's may not have converged. In r²SCAN, PBEsol, RPBE and LAK the program warns that the defect's disturbance fills the supercell.", "r²SCAN": 7.7, "PBEsol": 6.47, "RPBE": 6.86, "LAK": 8.5}, {"member": "WSi2: Al on the W site", "note": "Defects add very much in this crystal, as they do in semimetals. The value is only the slope at vanishing concentration, with the pure, cold crystal's Fermi level. A whole at.% would shift and blur the bands, and may add far less, as it may at room temperature. The small cell's value is 47% higher, so the large one's may not have converged. Spin–orbit coupling, which these values lack, raises the small cell's by 18%. In r²SCAN, PBEsol, RPBE and LAK the program warns that the defect's disturbance fills the supercell.", "r²SCAN": 133.0, "PBEsol": 121.0, "RPBE": 122.0, "LAK": 136.0}], "agreement": {"margin": 0.1, "all methods": {"on_each_member's_sign": {"agree": 12, "disagree": 0}, "on_each_pair's_order": {"agree": 65, "disagree": 1}}, "PBEsol against r²SCAN": {"on_each_member's_sign": {"agree": 12, "disagree": 0}, "on_each_pair's_order": {"agree": 66, "disagree": 0}, "mean_difference": -31.9, "mean_absolute_difference_as_percent_of_the_mean_size": 15.8, "mean_absolute_difference_in_changes_between_members_as_percent_of_their_mean_size": 17.7}, "RPBE against r²SCAN": {"on_each_member's_sign": {"agree": 12, "disagree": 0}, "on_each_pair's_order": {"agree": 66, "disagree": 0}, "mean_difference": -33.7, "mean_absolute_difference_as_percent_of_the_mean_size": 17.8, "mean_absolute_difference_in_changes_between_members_as_percent_of_their_mean_size": 20.4}, "LAK against r²SCAN": {"on_each_member's_sign": {"agree": 12, "disagree": 0}, "on_each_pair's_order": {"agree": 65, "disagree": 1}, "mean_difference": 44.0, "mean_absolute_difference_as_percent_of_the_mean_size": 21.8, "mean_absolute_difference_in_changes_between_members_as_percent_of_their_mean_size": 24.6}}}]}